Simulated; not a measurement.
{"series": "The electrons' wind on atoms that jump 2.90 Å into a vacancy of Ag", "what_changes": "the jumping element", "about": "These values are gathered from the members' own records, and the series may have further members that aren't given here. A pair of members is compared in the methods that have both. The methods disagree on it if two put it in opposite orders, each by more than any stated margin, and it's otherwise too close to tell if one is within that margin. Signs are counted likewise. A percentage is null where the mean size is within the margin. Agreement between methods doesn't show that they're right.", "quantities": [{"quantity": "the wind's coefficient K, in µΩ·cm, for a current along the jump", "methods_and_checks": ["By our own script, with one relaxation time, on Hamiltonians from plane-wave PAW DFT, for a named jump into a vacancy in the bulk. K is the current's work over the whole jump, divided by the jump's length, the charge e and the current density. It's negative where the atom is pushed along the electrons' flow, towards the anode, and K over the metal's resistivity is the wind's part of this jump's effective charge Z*. The field's direct force isn't in it. An element's measured Z* combines all the jumps that carry it through the crystal, and a solute's also has the flow of vacancies around it. This method missed its lab check. Against 14 firmly measured effective charges times resistivities, nearly all in noble or simple metals, the main method had the wrong sign in 1 (sodium, whose cold cell distorted), and erred by a factor of 1.7 on average, with a wrong sign counted as tenfold. Against 14 less certain ones it had the wrong sign in 4, and the factor was 3.3. In transition metals its sign was wrong in 3 of 4. Most measurements include the direct force, and laboratories differ severalfold. We found none for Ru, Mo, Rh, Ir, W or a compound."], "members": [{"member": "Mg", "r²SCAN": -56.0, "PBEsol": -36.0, "RPBE": -60.0, "LAK": -104.0}, {"member": "Al", "r²SCAN": -279.0, "PBEsol": -224.0, "RPBE": -303.0, "LAK": -393.0}, {"member": "Si", "r²SCAN": -559.0, "PBEsol": -494.0, "RPBE": -605.0, "LAK": -683.0}, {"member": "Ti", "note": "In r²SCAN the atom's d shell abruptly changes its filling, so K is rough. The straight line between two Hamiltonians is an assumption, and these runs can't say whether a real atom has such states. The functionals differ widely here. A magnetic defect's scattering depends on how near each puts its spin-split levels to the Fermi level, so the first one's value is no surer than the others'. The search found moments, which the wind's runs have, but the path was relaxed without them.", "r²SCAN": -441.0, "PBEsol": -601.0, "RPBE": -631.0}, {"member": "V", "note": "The band itself, on fewer k-points, had its top at 0.76 eV. In r²SCAN the atom's d shell abruptly changes its filling, so K is rough. The straight line between two Hamiltonians is an assumption, and these runs can't say whether a real atom has such states. The functionals differ widely here. A magnetic defect's scattering depends on how near each puts its spin-split levels to the Fermi level, so the first one's value is no surer than the others'. The search found moments, which the wind's runs have, but the path was relaxed without them.", "r²SCAN": -357.0, "PBEsol": -527.0, "RPBE": -529.0}, {"member": "Cr", "r²SCAN": -102.0, "PBEsol": -119.0, "RPBE": -113.0}, {"member": "Mn", "r²SCAN": -74.0, "PBEsol": -84.0, "RPBE": -95.0}, {"member": "Fe", "note": "In r²SCAN and RPBE the atom's d shell abruptly changes its filling, so K is rough. The straight line between two Hamiltonians is an assumption, and these runs can't say whether a real atom has such states. In r²SCAN and RPBE an image's electronic state has less symmetry than its atoms. We kept to one of that state's equivalent copies, which share their K along the jump. The functionals differ widely here. A magnetic defect's scattering depends on how near each puts its spin-split levels to the Fermi level, so the first one's value is no surer than the others'.", "r²SCAN": -177.0, "PBEsol": -402.0, "RPBE": -233.0}, {"member": "Co", "note": "In r²SCAN, PBEsol and RPBE the atom's d shell abruptly changes its filling, so K is rough. The straight line between two Hamiltonians is an assumption, and these runs can't say whether a real atom has such states. The functionals differ widely here. A magnetic defect's scattering depends on how near each puts its spin-split levels to the Fermi level, so the first one's value is no surer than the others'.", "r²SCAN": -117.0, "PBEsol": -361.0, "RPBE": -154.0}, {"member": "Ni", "note": "In r²SCAN the atom's d shell abruptly changes its filling, so K is rough. The straight line between two Hamiltonians is an assumption, and these runs can't say whether a real atom has such states. In r²SCAN an image's electronic state has less symmetry than its atoms. We kept to one of that state's equivalent copies, which share their K along the jump. The search found moments, which the wind's runs have, but the path was relaxed without them.", "r²SCAN": -91.0, "PBEsol": -175.0, "RPBE": -201.0}, {"member": "Cu", "r²SCAN": -94.0, "PBEsol": -81.0, "RPBE": -103.0, "LAK": -117.0}, {"member": "Zn", "r²SCAN": -178.0, "PBEsol": -146.0, "RPBE": -195.0, "LAK": -235.0}, {"member": "Ga", "r²SCAN": -349.0, "PBEsol": -300.0, "RPBE": -373.0, "LAK": -441.0}, {"member": "Zr", "note": "Even the cell's outer half moves by 0.06 Å (rms), so the strain fills the cell. ", "r²SCAN": -617.0, "PBEsol": -557.0, "RPBE": -652.0, "LAK": -770.0}, {"member": "Nb", "note": "The search found moments, which the wind's runs have, but the path was relaxed without them.", "r²SCAN": -727.0, "PBEsol": -954.0, "RPBE": -805.0}, {"member": "Mo", "note": "The band itself, on fewer k-points, had its top at 0.96 eV. The functionals differ widely here. A magnetic defect's scattering depends on how near each puts its spin-split levels to the Fermi level, so the first one's value is no surer than the others'. The search found moments, which the wind's runs have, but the path was relaxed without them.", "r²SCAN": -287.0, "PBEsol": -527.0, "RPBE": -343.0}, {"member": "Ru", "note": "The band itself, on fewer k-points, had its top at 1.15 eV. In r²SCAN the atom's d shell abruptly changes its filling, so K is rough. The straight line between two Hamiltonians is an assumption, and these runs can't say whether a real atom has such states. The functionals differ widely here. A magnetic defect's scattering depends on how near each puts its spin-split levels to the Fermi level, so the first one's value is no surer than the others'. The search found moments, which the wind's runs have, but the path was relaxed without them.", "r²SCAN": -404.0, "PBEsol": -752.0, "RPBE": -696.0}, {"member": "Rh", "r²SCAN": -343.0, "PBEsol": -349.0, "RPBE": -363.0, "LAK": -320.0}, {"member": "Pd", "r²SCAN": -100.0, "PBEsol": -109.0, "RPBE": -106.0, "LAK": -83.0}, {"member": "Ag", "r²SCAN": -57.0, "PBEsol": -54.0, "RPBE": -63.0, "LAK": -63.0}, {"member": "In", "r²SCAN": -257.0, "PBEsol": -218.0, "RPBE": -279.0, "LAK": -328.0}, {"member": "Sn", "r²SCAN": -429.0, "PBEsol": -375.0, "RPBE": -461.0, "LAK": -535.0}, {"member": "Sb", "r²SCAN": -580.0, "PBEsol": -532.0, "RPBE": -619.0, "LAK": -659.0}, {"member": "Hf", "r²SCAN": -490.0, "PBEsol": -439.0, "RPBE": -513.0, "LAK": -589.0}, {"member": "Ta", "note": "The search found moments, which the wind's runs have, but the path was relaxed without them.", "r²SCAN": -857.0, "PBEsol": -979.0, "RPBE": -979.0}, {"member": "W", "note": "The band itself, on fewer k-points, had its top at 1.12 eV. The functionals differ widely here. A magnetic defect's scattering depends on how near each puts its spin-split levels to the Fermi level, so the first one's value is no surer than the others'. The search found moments, which the wind's runs have, but the path was relaxed without them.", "r²SCAN": -530.0, "PBEsol": -853.0, "RPBE": -605.0}, {"member": "Re", "note": "The band itself, on fewer k-points, had its top at 1.25 eV. The functionals differ widely here. A magnetic defect's scattering depends on how near each puts its spin-split levels to the Fermi level, so the first one's value is no surer than the others'. The search found moments, which the wind's runs have, but the path was relaxed without them.", "r²SCAN": -505.0, "PBEsol": -809.0, "RPBE": -589.0}, {"member": "Ir", "r²SCAN": -526.0, "PBEsol": -513.0, "RPBE": -556.0, "LAK": -547.0}, {"member": "Pt", "r²SCAN": -230.0, "PBEsol": -221.0, "RPBE": -241.0, "LAK": -243.0}], "agreement": {"margin": 20.0, "all methods": {"on_each_member's_sign": {"agree": 29, "disagree": 0}, "on_each_pair's_order": {"agree": 317, "disagree": 50, "too_close_to_tell": 39}}, "PBEsol against r²SCAN": {"on_each_member's_sign": {"agree": 29, "disagree": 0}, "on_each_pair's_order": {"agree": 334, "disagree": 39, "too_close_to_tell": 33}, "mean_difference": -68.2, "mean_absolute_difference_as_percent_of_the_mean_size": 30.6, "mean_absolute_difference_in_changes_between_members_as_percent_of_their_mean_size": 58.3}, "RPBE against r²SCAN": {"on_each_member's_sign": {"agree": 29, "disagree": 0}, "on_each_pair's_order": {"agree": 356, "disagree": 17, "too_close_to_tell": 33}, "mean_difference": -57.0, "mean_absolute_difference_as_percent_of_the_mean_size": 16.8, "mean_absolute_difference_in_changes_between_members_as_percent_of_their_mean_size": 24.9}, "LAK against r²SCAN": {"on_each_member's_sign": {"agree": 16, "disagree": 0}, "on_each_pair's_order": {"agree": 108, "disagree": 4, "too_close_to_tell": 8}, "mean_difference": -60.4, "mean_absolute_difference_as_percent_of_the_mean_size": 20.3, "mean_absolute_difference_in_changes_between_members_as_percent_of_their_mean_size": 27.1}}}]}